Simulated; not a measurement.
{"formula": "Er2Ge2O7", "space_group": "P4_12_12", "property": "point defect", "of": {"defect": "Sm on Er's site"}, "method": {"name": "HSE06 supercell at one k-point, with the atoms held where r²SCAN left them after a search in PBEsol, and corrected for its size, with the 4f electrons of Sm held in the core, as many as Sm³⁺ has", "program": "VASP 6.6.1, with our DFT code for the band gap and the permittivities, and pydefect 0.10.1 for the correction", "known_error": "This sort of defect wasn't checked systematically, but donors' levels deeper than 0.1 eV were 0.3 eV from measured ones on average, and anion vacancies' 0.5 eV; any level at which the 4f shell of Sm gains or loses an electron is missing, and so is any charge that needs one."}, "notes": ["Charges from +2 to −2 were calculated, in a supercell of 88 atoms whose images lie 9.6 Å apart. There, at one mean-value k-point, away from Γ, VASP relaxed 17 defect structures with PBEsol, and then, with r²SCAN, the best at each charge that the defect held. A relaxation stops, often at its first step in the second functional, once it is predicted to gain under 4 meV more in the first or 8 meV in the second, and that gain is counted. One that runs out of steps may have up to 50 meV left. The size correction (after Kumagai and Oba) uses a static permittivity of 10.1 to 11.7 by axis.", "An electron that might trap itself beside it wasn't sought.", "The remaining notes are on the crystal's structure and ground state.", "A real form can lie above another if it is made at high pressure or temperature. DFT can also misrank two forms, as r²SCAN puts rutile above anatase, and hcp Co above bcc.", "Er is calculated as trivalent, with its 4f electrons held in the core, so their moment and levels are left out. Its PAW file is pslibrary's, regenerated with an added f projector that was set by agreement with VASP.", "The gap in r²SCAN is usually too narrow, but the 4f levels that are left out, above all Pr's and Tb's, can really lie inside a wide gap, and make the real one narrower still."], "caution": "Some of these results are doubtful; see the notes after them.", "values": {"stable_charges": null, "transition_levels": null}, "structure": {"cell": {"a": 6.754, "c": 12.304}, "sites": [["Er", "8b", 0.1265, 0.3546, 0.1145], ["Ge", "8b", 0.1005, 0.151, 0.6315], ["O", "4a", 0.8041, 0.8041, 0], ["O", "8b", 0.0342, 0.0778, 0.872], ["O", "8b", 0.0645, 0.6623, 0.179], ["O", "8b", 0.1432, 0.3192, 0.2942]], "relaxed_in": "r²SCAN", "starting_structure": "a measured one from the Crystallography Open Database"}, "ground_state": {"method": "r²SCAN", "program": "our DFT code", "energy_above_hull_meV_per_atom": 16, "magnetic_order_without_4f_moments": "none"}, "notes_on_the_results": {"notes": ["VASP then ran HSE06 on three of the defect's structures and on the perfect cell, with the atoms held. Those are the states that were stable in r²SCAN or might become so, and the hybrid hasn't tested any other charge. The valence-band top is the perfect cell's highest level, moved by r²SCAN's step from its k-point to the true top, and the gap of 5.8 eV is HSE06's by our DFT code. The 4f electrons of Er are held in the core, so any band edge, level or trapping that they would bring is left out.", "Its levels in HSE06 aren't settled, since the study in r²SCAN, with self-interaction taken out, traps a hole on it, and the hybrid binds it less than that study does, and by under 0.6 eV if at all, on a structure from that study.", "Counting from the valence-band top, the study from r²SCAN's energies, in the same gap, has (+1/0) at 0.90 eV. That study's energy at a charge of +1 isn't plain r²SCAN's, whose self-interaction tends to spread a carrier. The trapped hole's energy is taken from its orbital, as calculated in the same structure without that carrier. Not all of that study's levels are settled.", "These further numbers aren't settled. By HSE06's own states, at +2, +1 and 0, the metastable (+1/0) lies 0.35 eV above the valence-band top, and (+2/0) lies 0.37 eV above the valence-band top.", "The remaining notes are on the crystal's structure and ground state.", "The crystal lies 16 meV per atom above another structure of this formula, one built by analogy with a form of Ho₂Ge₂O₇, in space group Fd-3m."]}, "run_times": {"this_property": ["Our DFT code, r²SCAN single point (44 atoms, 16 k-points): 27 s on 4 vCPUs (Intel Xeon).", "Our DFT code, HSE06 single point (44 atoms, 8 k-points): 1.7 min on 16 vCPUs (Intel Xeon).", "Our DFT code, r²SCAN single point with band energies (44 atoms, 75 k-points, bands at 4 k-points): 20 s on 16 vCPUs (Intel Xeon).", "Our DFT code, r²SCAN DFPT Γ-point phonons, permittivity and Born charges with their ground state (44 atoms, 16 k-points, 72-point k-mesh for the field's response in a reduced basis): 38 min on 16 vCPUs (Intel Xeon).", "pydefect, finite-size charge corrections, 23 runs: 2 to 6 s each on 4 vCPUs (AMD EPYC), summing to 64 s.", "Its runs, timed or not, include those on the perfect crystal, and the semilocal search for the defect's structures."]}}